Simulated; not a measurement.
{"material": "amorphous SiO₂/largely crystalline HfO₂ with an oxide layer of 75% B and 25% In", "family": "dipole layers between amorphous silica and largely crystalline hafnia", "design": {"dopant": "B", "codopant": "In", "share": 25}, "added_cations_1e14_per_cm2": {"B": 5.44, "In": 1.81}, "method": "Learned potentials made this structure. NEP89 quenched the two films, and PET-MAD relaxed them, and then, with every mass set to 25 u, melted the middle of the stack at 5000 K, held it at 3200 K for 4.5 ps, cooled it to 1400 K in 9 ps and then to 100 K, and relaxed it. r²SCAN at 500 eV (PAW, Γ point, dipole correction) then relaxed it for up to 12 steps, towards 0.12 eV/Å. Atoms tagged 0 stayed where the potentials put them, and those tagged 2 moved as one body. The undoped stacks' and crystalline oxides' values were calculated beforehand in the DFT code, with the same PAW files. A threshold shift is the vacuum step of a blank, which is the same stack with a layer of HfO₂, less this stack's.", "check_against_measurements": "This method missed its check: for six elements, differences between mean shifts were 0.32 V off, where 0.25 was allowed and predicting no change gives 0.44. That supports a large change's direction, and not its size. The other quantities are unchecked. No measured shift was compared for B. No measured shift was compared for In.", "limits": "There is no silicon channel, gate metal or fixed charge, and the layer was put at the interface by hand. The potentials have no explicit long-range electrostatics. PET-MAD's energies favour large dipoles more than r²SCAN's do, so it probably exaggerates differences between layers. The slab's free faces can set its gap. The melt's height is fixed by an assumed volume for each oxide, which the added thickness mostly repeats.", "note": "This is one small glass. Its step scatters from glass to glass by 0.6 to 1.2 V, depending on the layer, so only the mean of many is a prediction. A state's shares are as the DFT code divides it among the atoms, and another division would give other shares.", "zero_of_the_shifts": "The blank only adds HfO₂ to HfO₂, which should shift nothing, yet its vacuum step lies 0.26 ± 0.05 V from that of the stack with no layer, for an unknown cause. So the zero of these shifts is unsure by about that much, and those from the blank were mostly more negative than the measured ones. This layer's mean shift is negative from the blank and positive from the stack with no layer, so the calculation doesn't show which way it moves a threshold.", "threshold_shift_of_all_cells_V": {"mean": -0.153, "standard_error": 0.076, "cells": 126, "mean_from_the_stack_with_no_layer": 0.111}, "r2SCAN": {"vacuum_step_hafnia_less_silica_eV": -0.691, "slab_gap_eV": 3.695, "highest_filled_state_shares": {"O": 0.96, "Si": 0.0, "Hf": 0.04, "In": 0.0, "B": 0.0}, "lowest_empty_state_shares": {"O": 0.53, "Si": 0.01, "Hf": 0.21, "In": 0.22, "B": 0.02}, "threshold_shift_V": -1.695, "largest_force_left_eV_per_angstrom": 0.101, "dopants": {"B": {"effective_coordination_number": 2.97, "oxygen_bond_angstrom": 1.37, "share_of_its_oxygens_on_Si": 0.35, "share_of_its_oxygens_on_Hf": 0.47}, "In": {"effective_coordination_number": 4.09, "oxygen_bond_angstrom": 2.1, "share_of_its_oxygens_on_Si": 0.4, "share_of_its_oxygens_on_Hf": 0.4}}, "Si_O_Si_bridges": 43, "oxygens_on_one_Si": 10, "O_O_bonds": 0}, "structure_from_the_learned_potentials": {"cell_angstrom": [10.5, 10.5, 29.0], "elements": "O Si Si Si O O O Si O O O Si Si O Si O Si Si Si O Si O O Si O O O Si Si O O O O O Si O O Si O O Si O O O O Si O O Si O O O O Si O Si O O O Si Si O O Si O O O O O O O O Hf O O Hf O O O O Hf O O Hf Hf O Hf O O O Hf O Hf O O O O O Hf O Hf O O O Hf O O Hf O O Hf Hf O O Hf O O O O Hf Hf O O O O Hf O Hf O O Hf O O O Hf O O O Hf O Hf O O Hf O O In B B B O O O B O O O In O O B O B O", "tags": "11100011111001000110111001011001110001011000001100101011000001110010000121212211121221122211111221212111221211112122221122111122221211222222112111111111111111111111", "positions_angstrom": [[4.898, 0.275, 13.723], [4.276, 3.71, 11.548], [6.398, 7.358, 9.23], [1.159, 3.825, 6.058], [6.919, 7.622, 6.074], [6.469, 1.469, 6.295], [10.181, 4.398, 10.105], [9.985, 4.986, 11.602], [6.639, 6.835, 12.605], [7.862, 0.111, 11.212], [6.166, 6.643, 14.902], [8.874, 3.632, 6.384], [10.361, 4.846, 8.559], [3.36, 1.718, 15.453], [3.841, 4.795, 5.862], [1.033, 4.197, 7.645], [7.846, 0.888, 6.973], [7.15, 1.018, 10.013], [4.673, 9.787, 9.978], [4.77, 3.497, 5.463], [6.898, 5.596, 11.638], [10.034, 0.966, 10.24], [2.273, 0.348, 13.074], [8.081, 8.376, 6.958], [1.217, 0.791, 8.295], [8.349, 4.859, 11.994], [1.856, 8.238, 7.476], [4.795, 9.42, 14.649], [0.533, 10.462, 9.47], [8.982, 2.022, 6.677], [10.392, 9.069, 8.928], [5.74, 4.44, 11.892], [5.414, 8.346, 10.042], [3.04, 4.431, 12.27], [2.26, 1.358, 7.192], [3.602, 4.779, 7.461], [3.718, 9.927, 8.686], [9.322, 0.695, 11.694], [2.317, 4.683, 5.27], [7.151, 2.526, 10.538], [3.862, 0.645, 12.552], [7.567, 8.204, 8.517], [1.594, 2.268, 6.044], [10.159, 4.002, 5.432], [4.715, 6.122, 5.54], [6.066, 3.047, 6.346], [1.606, 6.208, 13.555], [5.632, 0.543, 9.844], [0.318, 7.854, 7.951], [0.245, 6.421, 8.725], [1.585, 10.013, 10.62], [8.157, 9.908, 6.417], [10.242, 10.122, 12.508], [4.162, 3.597, 8.404], [8.95, 7.526, 16.123], [1.809, 4.632, 13.286], [7.372, 3.883, 5.822], [3.384, 2.216, 8.005], [7.768, 0.681, 8.558], [3.17, 9.232, 7.309], [5.41, 7.195, 6.55], [4.055, 3.889, 9.969], [6.992, 6.173, 10.156], [1.292, 9.806, 12.188], [5.585, 6.609, 8.065], [2.811, 0.039, 6.416], [3.967, 10.023, 11.404], [9.612, 7.793, 6.83], [8.996, 4.578, 7.706], [4.389, 8.449, 6.618], [5.712, 3.369, 7.918], [0.422, 4.12, 12.597], [4.253, 0.037, 23.302], [2.889, 3.853, 17.381], [5.726, 0.038, 21.917], [0.537, 9.402, 18.257], [2.961, 8.795, 23.674], [8.246, 7.036, 21.722], [1.132, 7.358, 17.803], [7.161, 8.868, 20.181], [7.466, 8.661, 16.841], [8.249, 3.537, 21.723], [0.238, 4.686, 16.023], [4.253, 3.538, 23.304], [6.838, 5.29, 22.208], [5.317, 3.597, 18.825], [8.145, 7.172, 19.666], [5.721, 7.039, 21.914], [0.154, 1.787, 23.725], [0.154, 8.789, 23.727], [6.047, 1.824, 18.366], [9.123, 8.642, 18.551], [8.806, 4.044, 19.231], [6.946, 1.497, 20.141], [1.786, 5.273, 20.069], [3.0, 0.038, 21.716], [5.401, 8.786, 23.73], [8.302, 5.016, 17.574], [9.505, 3.537, 23.305], [8.156, 2.461, 18.218], [1.587, 5.292, 22.203], [4.356, 5.058, 14.557], [4.357, 0.82, 18.639], [0.152, 3.456, 18.771], [1.591, 1.79, 22.201], [0.469, 7.041, 21.912], [6.295, 2.932, 14.235], [6.841, 1.788, 22.21], [2.32, 1.632, 19.631], [9.752, 6.035, 19.269], [2.049, 3.534, 19.108], [5.704, 5.491, 18.445], [5.725, 3.539, 21.917], [7.126, 5.371, 20.001], [1.59, 8.79, 22.2], [0.474, 0.039, 21.911], [0.152, 5.289, 23.727], [5.399, 5.289, 23.73], [8.009, 1.715, 15.396], [8.24, 0.016, 19.617], [9.503, 7.038, 23.304], [8.251, 0.032, 21.724], [10.04, 0.534, 18.922], [2.003, 3.818, 14.685], [7.29, 10.473, 17.817], [2.054, 0.359, 15.738], [2.998, 3.54, 21.72], [9.508, 0.036, 23.303], [8.212, 5.29, 23.678], [8.214, 1.79, 23.679], [9.929, 6.145, 17.118], [2.958, 5.294, 23.673], [1.567, 8.813, 19.974], [5.848, 2.333, 16.38], [6.839, 8.788, 22.207], [2.994, 7.047, 21.718], [0.473, 3.54, 21.912], [2.962, 1.791, 23.673], [4.25, 7.04, 23.302], [5.402, 1.788, 23.73], [2.356, 7.037, 19.447], [0.166, 10.204, 16.364], [8.212, 8.787, 23.68], [4.088, 3.476, 15.84], [2.272, 0.107, 17.793], [0.693, 2.287, 15.929], [7.372, 2.755, 12.562], [0.994, 7.025, 12.649], [3.029, 0.824, 18.756], [0.92, 3.601, 15.608], [4.132, 6.568, 18.84], [4.222, 2.152, 12.04], [6.048, 9.31, 15.649], [5.339, 5.633, 15.28], [3.323, 9.395, 15.321], [4.992, 8.208, 13.558], [6.783, 7.279, 18.061], [9.453, 1.525, 16.858], [10.482, 6.547, 11.812], [9.206, 1.975, 12.62], [6.802, 2.286, 15.344], [5.507, 5.053, 16.516], [5.908, 7.236, 13.675], [1.5, 8.28, 12.616]]}, "structure_after_r2SCAN": {"cell_angstrom": [10.5, 10.5, 29.0], "elements": "O Si Si Si O O O Si O O O Si Si O Si O Si Si Si O Si O O Si O O O Si Si O O O O O Si O O Si O O Si O O O O Si O O Si O O O O Si O Si O O O Si Si O O Si O O O O O O O O Hf O O Hf O O O O Hf O O Hf Hf O Hf O O O Hf O Hf O O O O O Hf O Hf O O O Hf O O Hf O O Hf Hf O O Hf O O O O Hf Hf O O O O Hf O Hf O O Hf O O O Hf O O O Hf O Hf O O Hf O O In B B B O O O B O O O In O O B O B O", "tags": "11100011111001000110111001011001110001011000001100101011000001110010000121212211121221122211111221212111221211112122221122111122221211222222112111111111111111111111", "positions_angstrom": [[4.913, 0.152, 13.798], [4.271, 3.606, 11.572], [6.409, 7.34, 9.23], [1.159, 3.825, 6.058], [6.919, 7.622, 6.074], [6.469, 1.469, 6.295], [10.18, 4.4, 10.11], [9.969, 4.969, 11.615], [6.505, 6.821, 12.517], [7.889, 0.042, 11.187], [6.194, 6.441, 14.807], [8.874, 3.632, 6.384], [10.361, 4.846, 8.559], [3.353, 1.679, 15.498], [3.841, 4.795, 5.862], [1.033, 4.197, 7.645], [7.846, 0.888, 6.973], [7.165, 0.984, 10.028], [4.686, 9.772, 9.974], [4.77, 3.497, 5.463], [6.864, 5.554, 11.62], [10.063, 0.95, 10.266], [2.311, 0.278, 13.062], [8.081, 8.376, 6.958], [1.217, 0.791, 8.295], [8.33, 4.858, 12.006], [1.856, 8.238, 7.476], [4.806, 9.321, 14.768], [0.553, 10.452, 9.478], [8.982, 2.022, 6.677], [10.392, 9.069, 8.928], [5.722, 4.381, 11.899], [5.425, 8.33, 10.028], [3.003, 4.241, 12.323], [2.26, 1.358, 7.192], [3.602, 4.779, 7.461], [3.718, 9.927, 8.686], [9.336, 0.63, 11.703], [2.317, 4.683, 5.27], [7.184, 2.479, 10.596], [3.906, 0.548, 12.604], [7.567, 8.204, 8.517], [1.594, 2.268, 6.044], [10.159, 4.002, 5.432], [4.715, 6.122, 5.54], [6.066, 3.047, 6.346], [1.656, 6.139, 13.522], [5.643, 0.528, 9.842], [0.318, 7.854, 7.951], [0.245, 6.421, 8.725], [1.619, 9.985, 10.607], [8.157, 9.908, 6.417], [10.275, 10.054, 12.488], [4.162, 3.597, 8.404], [9.028, 7.458, 16.353], [1.778, 4.54, 13.333], [7.372, 3.883, 5.822], [3.384, 2.216, 8.005], [7.768, 0.681, 8.558], [3.17, 9.232, 7.309], [5.41, 7.195, 6.55], [4.044, 3.834, 9.989], [6.987, 6.13, 10.134], [1.33, 9.751, 12.177], [5.585, 6.609, 8.065], [2.811, 0.039, 6.416], [4.022, 9.957, 11.426], [9.612, 7.793, 6.83], [8.996, 4.578, 7.706], [4.389, 8.449, 6.618], [5.712, 3.369, 7.918], [0.372, 4.086, 12.627], [4.403, 0.033, 23.46], [2.926, 3.74, 17.53], [5.876, 0.034, 22.076], [0.641, 9.351, 18.477], [3.111, 8.791, 23.833], [8.396, 7.032, 21.881], [1.21, 7.285, 18.028], [7.26, 8.85, 20.342], [7.551, 8.655, 16.975], [8.399, 3.533, 21.882], [0.207, 4.609, 16.199], [4.404, 3.534, 23.463], [6.988, 5.286, 22.367], [5.478, 3.565, 18.903], [8.215, 7.13, 19.825], [5.871, 7.035, 22.073], [0.304, 1.783, 23.884], [0.304, 8.785, 23.886], [6.165, 1.794, 18.494], [9.239, 8.602, 18.77], [8.865, 3.996, 19.486], [7.113, 1.508, 20.264], [1.944, 5.282, 20.22], [3.15, 0.035, 21.875], [5.551, 8.782, 23.888], [8.243, 5.098, 17.86], [9.655, 3.533, 23.464], [8.262, 2.509, 18.293], [1.737, 5.288, 22.361], [4.308, 4.928, 14.652], [4.467, 0.806, 18.807], [0.22, 3.473, 18.977], [1.741, 1.786, 22.36], [0.62, 7.037, 22.07], [6.317, 2.877, 14.327], [6.991, 1.784, 22.368], [2.432, 1.625, 19.805], [9.82, 5.949, 19.498], [2.12, 3.522, 19.291], [5.919, 5.439, 18.462], [5.875, 3.535, 22.076], [7.183, 5.356, 20.192], [1.74, 8.786, 22.359], [0.624, 0.036, 22.07], [0.302, 5.285, 23.886], [5.549, 5.285, 23.889], [8.025, 1.628, 15.47], [8.362, -0.034, 19.802], [9.653, 7.034, 23.463], [8.402, 0.028, 21.883], [10.165, 0.481, 19.154], [1.912, 3.775, 14.759], [7.47, 10.48, 17.922], [2.088, 0.319, 15.936], [3.148, 3.536, 21.879], [9.658, 0.032, 23.462], [8.362, 5.286, 23.837], [8.364, 1.786, 23.838], [9.996, 6.08, 17.347], [3.108, 5.29, 23.832], [1.754, 8.802, 20.125], [5.88, 2.241, 16.48], [6.989, 8.784, 22.366], [3.144, 7.044, 21.877], [0.623, 3.536, 22.071], [3.112, 1.787, 23.832], [4.4, 7.036, 23.461], [5.552, 1.784, 23.889], [2.57, 7.016, 19.606], [0.212, 10.143, 16.566], [8.362, 8.784, 23.839], [4.111, 3.394, 15.979], [2.369, 0.101, 17.962], [0.691, 2.222, 16.062], [7.369, 2.705, 12.631], [1.038, 6.968, 12.632], [3.135, 0.816, 18.928], [0.885, 3.54, 15.724], [4.279, 6.444, 18.885], [4.311, 2.051, 12.08], [6.081, 9.177, 15.751], [5.357, 5.495, 15.292], [3.347, 9.359, 15.474], [4.913, 8.089, 13.692], [6.835, 7.347, 18.216], [9.445, 1.425, 16.968], [10.493, 6.516, 11.823], [9.189, 1.883, 12.663], [6.821, 2.21, 15.432], [5.576, 4.987, 16.549], [5.847, 7.124, 13.666], [1.551, 8.219, 12.58]]}, "run_times": ["melt and quench of 2 cells with the learned potential PET-MAD, 64 runs (164 atoms): 2,029 to 5,369 s each on 4 vCPUs (AMD EPYC, Intel Xeon).", "r²SCAN relaxation, 127 runs (164 atoms): 110 to 740 s each on 16 vCPUs (AMD EPYC, Intel Xeon).", "HSE06 single point, 4 runs (164 atoms): 589 to 679 s each on 16 vCPUs (AMD EPYC)."]}